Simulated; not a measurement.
{"formula": "Li2AgBr2Cl", "space_group": "Cmc2_1", "property": "orbital make-up of the electronic states", "method": {"name": "r²SCAN+rVV10, with Löwdin's projections of the states", "program": "our DFT code", "known_error": "In our tests on 61 crystals, our DFT code and VASP agreed within 0.05 eV on a centre and 1 point on a share nine times in ten, but another choice of orbitals often changes a share by 10 to 60% of itself, and typically moves a centre by 0.1 eV, or by 0.3 for an early metal's d and 0.7 for a metal's p."}, "notes": ["Our DFT code projects the states on free atoms' orbitals, made orthogonal by Löwdin's method, and our own script averages over energy, so counts and shares are approximate.", "A shell's centre is the mean energy of the middle 80% of its filled states, over all its element's atoms, and its marks are the means around their 10% and 90% points. Its count includes its share of the bonds, so a formally empty shell has one too.", "Energies are from the valence-band top, and states are counted down to −12 eV, or −17 for Br 4p and Cl 3p. A shell may have gaps between its marks, so its centre is a mean and needn't be a level. Weight in a distant band can pull a mark far out, and the centre too.", "The shares of the highest filled and the lowest empty state are means over any states that are degenerate with them. Those within 0.3 eV can differ, since a flatter band nearby can outweigh that state.", "These states are calculated without spin–orbit coupling, which would split Br 4p.", "The remaining notes are on the crystal's structure and ground state.", "r²SCAN+rVV10 puts Cu's and Ag's filled d levels too high, so such a compound's gap is typically 1 to 2 eV too narrow, and can close."], "caution": "Some of these results are doubtful; see the notes after them.", "values": {"filled_shells": {"Ag 4d": {"electrons_per_atom": 9.9, "centre_eV": -1.44, "lower_mark_eV": -3.0, "upper_mark_eV": -0.2}, "Br 4p": {"electrons_per_atom": 5.7, "centre_eV": -1.77, "lower_mark_eV": -2.9, "upper_mark_eV": -0.3}, "Cl 3p": {"electrons_per_atom": 5.7, "centre_eV": -2.55, "lower_mark_eV": -3.4, "upper_mark_eV": -0.3}}, "shares_within_0.3_eV_of_the_valence_band_top_percent": {"Ag 4d": 48, "Br 4p": 35, "Cl 3p": 15, "the rest": 2}, "shares_within_0.3_eV_of_the_conduction_band_bottom_percent": {"Br 4p": 6, "Cl 3p": 3, "the rest": 92}, "shares_of_the_highest_filled_state_percent": {"Ag 4d": 43, "Br 4p": 33, "Cl 3p": 23, "the rest": 1}, "shares_of_the_lowest_empty_state_percent": {"Br 4p": 4, "Cl 3p": 2, "the rest": 94}}, "structure": {"cell": {"a": 12.265, "b": 7.172, "c": 6.703}, "sites": [["Li", "8b", 0.1614, 0.1735, 0], ["Ag", "4a", 0, 0.3322, 0.4819], ["Br", "8b", 0.1752, 0.1543, 0.6274], ["Cl", "4a", 0, 0.321, 0.0939]], "relaxed_in": "r²SCAN+rVV10", "starting_structure": "a calculated one from the Alexandria database"}, "ground_state": {"method": "r²SCAN+rVV10", "program": "our DFT code", "energy_above_hull_meV_per_atom": 61, "magnetic_order": "none"}, "notes_on_the_results": {"notes": ["The rest of the states lies in shells that aren't named, such as most elements' outer s, or in no orbital, as between the atoms. At the conduction-band bottom it is so large that the named shells are a poor description. Most metals' empty p shells aren't projected on, so their neighbours' counts and shares take in part of that weight."]}, "run_times": {"this_property": ["Our DFT code, r²SCAN+rVV10 single point with density of states (12 atoms, 4×4×4 k-mesh, 9×9×9 k-mesh for the density of states): 49 s on 16 vCPUs (Intel Xeon)."]}}